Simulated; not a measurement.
{"title": "Cu dissolved in ScAl", "series": ["Cu in intermetallic compounds, on a host atom's site", "Guests in ScAl, on the Al site", "Guests in ScAl, on the Sc site"], "method": "Plane-wave PAW DFT in our DFT code, in a neutral periodic cell of the ideal crystal, of fixed size, at 0 K, with no zero-point energy or spin–orbit coupling. The learned potential PET-OMat-S 1.0 proposed starting structures, and gives none of the values. r²SCAN relaxed them with quicker settings: a 2×2×2 k-mesh, a smearing of 0.2 eV, coarser grids, larger cores for a host's late metals, and plane waves that fade out around 390 eV. r²SCAN's energies are single points at those structures, on a 5×5×5 mesh (interpolated from a coarser one) with that cutoff at 450 eV and a search for lower electronic and magnetic states, and are extrapolated from a smearing of 0.1 eV to none. PBEsol, RPBE and optB86b-vdW gave single points on the coarse mesh, with spin only where r²SCAN has moments and with those structures stretched to each one's own lattice, and take r²SCAN's correction for the mesh.", "definitions": "A solution energy is that of putting one guest atom in the crystal, and is positive where that costs energy. The guest comes from face-centred cubic Cu. A removed host atom goes to a reservoir at either of two limits. Each is where the host meets that pure element (hexagonal close-packed Sc; face-centred cubic Al) or, if that comes first, where the other element's vacancies cost nothing. Each method has its own limits, which are named as in r²SCAN. These are outer bounds, which ignore antisites, the host's other compounds and any that the guest would form. A relaxation volume is by how much the defect would swell a free crystal, from the cell's pressure. The strain energy is roughly what that swelling would take off the solution energy, and hasn't been taken off. A route's highest saddle includes the making of any vacancy, and so is its activation energy in equilibrium, along its easiest direction. Routes and sites that aren't listed aren't compared, and may be lower.", "known_errors": "These solution energies haven't been checked against measurements. In compounds, activation energies were on average 51% off the measured ones, and 9 of 10 were too high. That misses our mark for the values. In tests, a final mesh 1.6 times as dense moved 9 solution energies by 0.03 eV on average (0.9% of their size, and 0.06 eV at most). Cells of twice the size moved 15 solution energies by 0.05 eV on average (1.4% of their size, and 0.19 eV at most). VASP in our DFT code's place moved 9 solution energies by 0.01 eV on average (0.3% of their size, and 0.03 eV at most).", "doubts": ["Some of these results are doubtful; see the notes after them."], "host": {"name": "ScAl", "structure": "CsCl type", "space_group": "Pm-3m (221)", "r²SCAN lattice constants, Å": [3.371, 3.371, 3.371], "r²SCAN bulk modulus, GPa": 81, "supercell": "108 sites, at least 14.3 Å from their images", "formation energy, eV per atom": {"r²SCAN": -0.49, "PBEsol": -0.47, "RPBE": -0.43, "optB86b-vdW": -0.48}, "r²SCAN mean Bader charges, e": {"Sc": 1.28, "Al": -1.28}, "r²SCAN chemical potentials, in eV from the pure elements'": {"Sc-rich": {"Sc": 0.0, "Al": -0.98}, "Al-rich": {"Sc": -0.98, "Al": 0.0}}}, "sites": {"on the Sc site": {"solution energy, eV": {"against pure Sc": {"r²SCAN": 0.86, "PBEsol": 0.84, "RPBE": 0.68, "optB86b-vdW": 0.82}, "Sc-rich": {"r²SCAN": 0.86, "PBEsol": 0.84, "RPBE": 0.68, "optB86b-vdW": 0.82}, "Al-rich": {"r²SCAN": -0.12, "PBEsol": -0.09, "RPBE": -0.19, "optB86b-vdW": -0.13}}, "agreement": "r²SCAN, PBEsol, RPBE and optB86b-vdW put its value against pure Sc from 0.68 to 0.86 eV, a spread of 21% of r²SCAN's value.", "in r²SCAN": {"guest's nearest atoms' distances, Å": {"Al": [2.64, 2.64, 2.64, 2.64, 2.64, 2.64, 2.64, 2.65], "Sc": [3.41, 3.42, 3.42]}, "guest's Bader charge, e": -1.17, "guest's Bader volume, Å³": 19.0, "guest's moment, μB": 0.0, "relaxation volume, Å³": -9.0, "those distances in the perfect crystal, Å": {"Al": [2.92, 2.92, 2.92, 2.92, 2.92, 2.92, 2.92, 2.92], "Sc": [3.37, 3.37, 3.37, 3.37, 3.37, 3.37]}, "guest's distance from the site, Å": 0.02, "largest move of a host atom, Å": 0.29, "strain energy of the fixed cell, eV": 0.01, "atoms around the guest (x y z from it, Å)": "Al -1.52 -1.52 1.52; Al 1.53 -1.51 1.52; Al -1.52 -1.51 -1.53; Al 1.53 -1.51 -1.53; Al -1.52 1.54 1.52; Al -1.52 1.54 -1.53; Al 1.53 1.54 1.52; Al 1.53 1.53 -1.53; Sc 0.01 -3.41 0.00; Sc 0.00 0.01 3.42; Sc -3.42 0.01 -0.01; Sc 0.00 0.01 -3.43; Sc 3.43 0.01 -0.01; Sc 0.01 3.44 -0.01"}}, "on the Al site": {"solution energy, eV": {"against pure Al": {"r²SCAN": 0.4, "PBEsol": 0.44, "RPBE": 0.26, "optB86b-vdW": 0.37}, "Sc-rich": {"r²SCAN": -0.58, "PBEsol": -0.5, "RPBE": -0.61, "optB86b-vdW": -0.58}, "Al-rich": {"r²SCAN": 0.4, "PBEsol": 0.44, "RPBE": 0.26, "optB86b-vdW": 0.37}}, "agreement": "r²SCAN, PBEsol, RPBE and optB86b-vdW put its value against pure Al from 0.26 to 0.44 eV, a spread of 45% of r²SCAN's value.", "in r²SCAN": {"guest's nearest atoms' distances, Å": {"Sc": [2.82, 2.83, 2.85, 2.85, 2.87, 2.87, 2.89, 2.9], "Al": [3.31, 3.33, 3.37, 3.38, 3.41, 3.43]}, "guest's Bader charge, e": -1.26, "guest's Bader volume, Å³": 21.9, "guest's moment, μB": 0.0, "relaxation volume, Å³": -2.6, "those distances in the perfect crystal, Å": {"Sc": [2.92, 2.92, 2.92, 2.92, 2.92, 2.92, 2.92, 2.92], "Al": [3.37, 3.37, 3.37, 3.37, 3.37, 3.37]}, "guest's distance from the site, Å": 0.06, "largest move of a host atom, Å": 0.07, "strain energy of the fixed cell, eV": 0.0, "atoms around the guest (x y z from it, Å)": "Sc -1.63 -1.61 1.66; Sc -1.63 -1.60 -1.67; Sc 1.69 -1.60 1.65; Sc 1.69 -1.60 -1.66; Sc -1.62 1.70 1.64; Sc -1.61 1.70 -1.65; Sc 1.68 1.70 1.64; Sc 1.68 1.70 -1.65; Al 0.03 -3.31 -0.01; Al -3.33 0.05 -0.01; Al 0.03 0.05 3.37; Al 0.03 0.05 -3.38; Al 3.41 0.05 -0.01; Al 0.03 3.43 -0.01"}}}, "compared": {"Sc-rich": {"lowest of these sites": {"r²SCAN": "Al site", "PBEsol": "Al site", "RPBE": "Al site", "optB86b-vdW": "Al site"}, "each route's highest saddle over the guest on its lowest site, eV": {"by Sc vacancies": {"r²SCAN": 4.3, "PBEsol": 4.21, "RPBE": 3.68, "optB86b-vdW": 4.05}, "by Al vacancies": {"r²SCAN": 3.15, "PBEsol": 3.22, "RPBE": 2.81, "optB86b-vdW": 3.06}}, "lowest of these routes": {"r²SCAN": "by Al vacancies", "PBEsol": "by Al vacancies", "RPBE": "by Al vacancies", "optB86b-vdW": "by Al vacancies"}}, "Al-rich": {"lowest of these sites": {"r²SCAN": "Sc site", "PBEsol": "Sc site", "RPBE": "Sc site", "optB86b-vdW": "Sc site"}, "each route's highest saddle over the guest on its lowest site, eV": {"by Sc vacancies": {"r²SCAN": 1.87, "PBEsol": 1.94, "RPBE": 1.54, "optB86b-vdW": 1.7}, "by Al vacancies": {"r²SCAN": 4.66, "PBEsol": 4.68, "RPBE": 4.12, "optB86b-vdW": 4.51}}, "lowest of these routes": {"r²SCAN": "by Sc vacancies", "PBEsol": "by Sc vacancies", "RPBE": "by Sc vacancies", "optB86b-vdW": "by Sc vacancies"}}}, "notes_on_the_results": {"doubts": ["In r²SCAN the guest and a vacancy on the Sc sites still repel by 0.50 eV when 4.77 Å apart. If that comes from the cell's size, that site's solution, binding and activation energies are off by up to as much.", "The route by Sc vacancies has doubts, which its own record lists.", "The route by Al vacancies has doubts, which its own record lists."]}, "run_times": ["r²SCAN relaxation of the perfect supercell, in our DFT code (108 atoms): 83 s on 16 vCPUs (AMD EPYC).", "r²SCAN single points at the full cutoff, on the fine mesh with a search for lower electronic states, and on the coarse mesh, in our DFT code, 3 runs (108 atoms): 31 to 36 s each on one H100.", "single points in PBEsol, RPBE, optB86b-vdW, in our DFT code, 3 runs (108 atoms): 9 to 12 s each on one H100.", "relaxations of a reference crystal or molecule in each functional, in our DFT code, 8 runs (1 to 2 atoms): 5 to 20 s each on 8 vCPUs (AMD EPYC).", "a search for single sites' forms with the learned potential PET-OMat-S 1.0, which only proposes structures, 2 runs (108 atoms): 34 to 45 s each on 4 vCPUs (Intel Xeon).", "r²SCAN relaxations of one site, in our DFT code, 2 runs (108 atoms): 63 to 68 s each on 8 vCPUs (AMD EPYC)."]}